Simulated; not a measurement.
{"formula": "Sc11Ni4Al9", "space_group": "Cmmm", "property": "magnetic ground state among collinear orders", "method": {"name": "r²SCAN", "program": "dft", "known_error": "On metals of V to Ni other than oxides and halides in our tests, it told rightly whether a magnet has a net moment or is an antiferromagnet in 82 of 96, made strong magnets' net moments 14% too large on average, and gave moments to 13 of 22 that have no magnetic order. Its competing phases and elements may have used any of our builds. Put on one zero, their energies agreed within 0.13 meV per atom in nine of ten, but about one magnetic run in fifty ended in another state."}, "values": {"magnetic_order": "none", "kind_of_order_is_decided_in_this_method": true, "net_moment_μB_per_formula_unit": 0.0}, "structure": {"cell": {"a": 13.25, "b": 19.919, "c": 3.26}, "sites": [["Sc", "2a", 0, 0, 0], ["Sc", "4g", 0.3088, 0, 0], ["Sc", "4i", 0, 0.1601, 0], ["Sc", "4i", 0, 0.3728, 0], ["Sc", "8p", 0.2418, 0.1716, 0], ["Ni", "8q", 0.1537, 0.3981, 0.5], ["Al", "2c", 0.5, 0, 0.5], ["Al", "8q", 0.1031, 0.265, 0.5], ["Al", "8q", 0.1484, 0.0701, 0.5]], "relaxed_in": "r²SCAN", "starting_structure": "a calculated one from the Alexandria database"}, "ground_state": {"method": "r²SCAN", "program": "dft", "energy_above_hull_meV_per_atom": 0}, "notes_on_the_results": {"notes": ["No lower state came from starting with parallel or opposed spins."]}}